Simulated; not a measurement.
{"formula": "Ba3LaRu2O9", "space_group": "P6_3/mmc", "property": "infrared spectrum", "method": {"name": "r²SCAN, from the harmonic vibrations at Γ and the Born charges, with those charges from Berry phases, and with the electronic permittivity in PBEsol+U (U = 3.5 eV on Ru)", "program": "dft", "known_error": "In our tests of r²SCAN on 200 measured infrared and Raman lines of 41 crystals, half of the frequencies were within 1.6% and nine in ten within 7%, soft ones worst, but no intensity was compared with a measurement; none of those tests was on a magnet."}, "notes": ["By symmetry, the optical modes are 5A1g + 6E1g + 8E2g, seen in Raman spectra alone; 6A2u + 8E1u, seen in infrared spectra alone; and A1u + 2A2g + 6B1g + 2B1u + B2g + 6B2u + 7E2u, seen in neither.", "Only a few kinds of bond are examined in naming a mode's motion, so it may also stretch others.", "The magnetic order has less symmetry than the atoms, and the modes are averaged over its domains, so any splitting that it causes is left out.", "The lines are at their harmonic, transverse frequencies, and a negative one is imaginary. Stability away from Γ wasn't calculated. Intensities are areas, averaged over directions and for a mole of the formula as it's written. A relative one has the largest as 100, and is null where symmetry forbids the line. Brackets give the direction of the field that is absorbed. Only the main shares of the kinetic energy are given.", "The remaining notes are on the crystal's structure and ground state.", "r²SCAN can choose the wrong magnetic order, or give one to a crystal that really has none."], "caution": "Some of these results are doubtful; see the notes after them.", "values": {"infrared_active_lines": 14, "strongest_line_cm-1": null, "as_calculated_for_the_unstable_structure": {"strongest_line_cm-1": 578, "its_intensity_km_per_mol": 5379, "total_intensity_km_per_mol": 17729, "highest_polar_longitudinal_frequency_cm-1": 708, "lines": [{"frequency_cm-1": -45, "symmetry": "A2g", "relative_intensity": null, "raman_active": false, "kinetic_energy": "O 100%", "motion": "turns Ru₂O₉ groups"}, {"frequency_cm-1": 51, "symmetry": "E1g", "relative_intensity": null, "raman_active": true, "kinetic_energy": "O 76%, Ru 18%", "motion": "turns Ru₂O₉ groups"}, {"frequency_cm-1": 51, "symmetry": "B1g", "relative_intensity": null, "raman_active": false, "kinetic_energy": "Ba 92%"}, {"frequency_cm-1": 52, "symmetry": "E2u", "relative_intensity": null, "raman_active": false, "kinetic_energy": "O 35%, La 25%, Ba 21%"}, {"frequency_cm-1": 53, "symmetry": "E2g", "relative_intensity": null, "raman_active": true, "kinetic_energy": "Ba 75%"}, {"frequency_cm-1": 53, "symmetry": "B1u", "relative_intensity": null, "raman_active": false, "kinetic_energy": "O 100%", "motion": "turns Ru₂O₉ groups"}, {"frequency_cm-1": 76, "symmetry": "A2u (∥ c)", "relative_intensity": 2, "raman_active": false, "kinetic_energy": "Ba 73%"}, {"frequency_cm-1": 86, "symmetry": "E2u", "relative_intensity": null, "raman_active": false, "kinetic_energy": "Ba 74%, O 21%"}, {"frequency_cm-1": 86, "symmetry": "A1g", "relative_intensity": null, "raman_active": true, "kinetic_energy": "Ba 99%"}, {"frequency_cm-1": 87, "symmetry": "E1g", "relative_intensity": null, "raman_active": true, "kinetic_energy": "Ba 93%"}, {"frequency_cm-1": 89, "symmetry": "E1u (⊥ c)", "relative_intensity": 2, "raman_active": false, "kinetic_energy": "Ba 86%"}, {"frequency_cm-1": 93, "symmetry": "B2u", "relative_intensity": null, "raman_active": false, "kinetic_energy": "Ba 99%"}, {"frequency_cm-1": 98, "symmetry": "E2g", "relative_intensity": null, "raman_active": true, "kinetic_energy": "Ba 98%"}, {"frequency_cm-1": 101, "symmetry": "E1u (⊥ c)", "relative_intensity": 14, "raman_active": false, "kinetic_energy": "Ba 62%, O 21%"}, {"frequency_cm-1": 101, "symmetry": "A2u (∥ c)", "relative_intensity": 3, "raman_active": false, "kinetic_energy": "Ba 74%, Ru 16%"}, {"frequency_cm-1": 101, "symmetry": "B1g", "relative_intensity": null, "raman_active": false, "kinetic_energy": "Ba 99%"}, {"frequency_cm-1": 110, "symmetry": "E2g", "relative_intensity": null, "raman_active": true, "kinetic_energy": "O 56%, Ba 24%, Ru 19%"}, {"frequency_cm-1": 122, "symmetry": "B2g", "relative_intensity": null, "raman_active": false, "kinetic_energy": "O 100%", "motion": "bends Ru₂O₉ groups"}, {"frequency_cm-1": 146, "symmetry": "A1u", "relative_intensity": null, "raman_active": false, "kinetic_energy": "O 100%", "motion": "bends Ru₂O₉ groups"}, {"frequency_cm-1": 147, "symmetry": "B1g", "relative_intensity": null, "raman_active": false, "kinetic_energy": "Ru 69%, O 23%", "motion": "shifts Ru₂O₉ groups"}, {"frequency_cm-1": 155, "symmetry": "B2u", "relative_intensity": null, "raman_active": false, "kinetic_energy": "La 78%"}, {"frequency_cm-1": 155, "symmetry": "E2g", "relative_intensity": null, "raman_active": true, "kinetic_energy": "O 78%, Ru 21%", "motion": "bends Ru₂O₉ groups"}, {"frequency_cm-1": 162, "symmetry": "E1u (⊥ c)", "relative_intensity": 15, "raman_active": false, "kinetic_energy": "O 75%, La 16%", "motion": "bends Ru₂O₉ groups"}, {"frequency_cm-1": 163, "symmetry": "E2u", "relative_intensity": null, "raman_active": false, "kinetic_energy": "La 70%, O 25%"}, {"frequency_cm-1": 175, "symmetry": "E1u (⊥ c)", "relative_intensity": 14, "raman_active": false, "kinetic_energy": "La 52%, O 40%"}, {"frequency_cm-1": 186, "symmetry": "A2u (∥ c)", "relative_intensity": 19, "raman_active": false, "kinetic_energy": "La 74%"}, {"frequency_cm-1": 237, "symmetry": "A2g", "relative_intensity": null, "raman_active": false, "kinetic_energy": "O 100%", "motion": "bends Ru₂O₉ groups"}, {"frequency_cm-1": 240, "symmetry": "B1u", "relative_intensity": null, "raman_active": false, "kinetic_energy": "O 100%", "motion": "bends Ru₂O₉ groups"}, {"frequency_cm-1": 243, "symmetry": "E2u", "relative_intensity": null, "raman_active": false, "kinetic_energy": "O 82%, Ru 16%", "motion": "bends Ru₂O₉ groups"}, {"frequency_cm-1": 248, "symmetry": "E1g", "relative_intensity": null, "raman_active": true, "kinetic_energy": "Ru 54%, O 46%", "motion": "bends Ru₂O₉ groups"}, {"frequency_cm-1": 271, "symmetry": "E1u (⊥ c)", "relative_intensity": 5, "raman_active": false, "kinetic_energy": "O 84%", "motion": "bends Ru₂O₉ groups"}, {"frequency_cm-1": 276, "symmetry": "A1g", "relative_intensity": null, "raman_active": true, "kinetic_energy": "Ru 51%, O 49%", "motion": "bends Ru₂O₉ groups"}, {"frequency_cm-1": 282, "symmetry": "E2u", "relative_intensity": null, "raman_active": false, "kinetic_energy": "Ru 54%, O 43%", "motion": "bends Ru₂O₉ groups"}, {"frequency_cm-1": 296, "symmetry": "E2g", "relative_intensity": null, "raman_active": true, "kinetic_energy": "O 86%", "motion": "bends Ru₂O₉ groups"}, {"frequency_cm-1": 298, "symmetry": "B2u", "relative_intensity": null, "raman_active": false, "kinetic_energy": "Ru 44%, O 37%, La 20%", "motion": "bends Ru₂O₉ groups"}, {"frequency_cm-1": 302, "symmetry": "E1g", "relative_intensity": null, "raman_active": true, "kinetic_energy": "O 79%, Ru 21%", "motion": "bends Ru₂O₉ groups"}, {"frequency_cm-1": 321, "symmetry": "A2u (∥ c)", "relative_intensity": 15, "raman_active": false, "kinetic_energy": "O 72%, Ru 27%", "motion": "bends Ru₂O₉ groups"}, {"frequency_cm-1": 344, "symmetry": "E2g", "relative_intensity": null, "raman_active": true, "kinetic_energy": "O 88%", "motion": "bends Ru₂O₉ groups"}, {"frequency_cm-1": 344, "symmetry": "E1u (⊥ c)", "relative_intensity": 3, "raman_active": false, "kinetic_energy": "O 86%", "motion": "bends Ru₂O₉ groups"}, {"frequency_cm-1": 349, "symmetry": "B1g", "relative_intensity": null, "raman_active": false, "kinetic_energy": "O 91%", "motion": "bends Ru₂O₉ groups"}, {"frequency_cm-1": 382, "symmetry": "B2u", "relative_intensity": null, "raman_active": false, "kinetic_energy": "O 65%, Ru 34%", "motion": "bends Ru₂O₉ groups"}, {"frequency_cm-1": 393, "symmetry": "A1g", "relative_intensity": null, "raman_active": true, "kinetic_energy": "O 61%, Ru 38%", "motion": "bends Ru₂O₉ groups"}, {"frequency_cm-1": 400, "symmetry": "E2u", "relative_intensity": null, "raman_active": false, "kinetic_energy": "O 100%", "motion": "stretches Ru–O antisymmetrically"}, {"frequency_cm-1": 401, "symmetry": "E1g", "relative_intensity": null, "raman_active": true, "kinetic_energy": "O 100%", "motion": "stretches Ru–O antisymmetrically"}, {"frequency_cm-1": 464, "symmetry": "A2u (∥ c)", "relative_intensity": 30, "raman_active": false, "kinetic_energy": "O 83%, Ru 16%", "motion": "stretches Ru–O"}, {"frequency_cm-1": 494, "symmetry": "E1u (⊥ c)", "relative_intensity": 47, "raman_active": false, "kinetic_energy": "O 82%, Ru 18%", "motion": "stretches Ru–O"}, {"frequency_cm-1": 494, "symmetry": "E2g", "relative_intensity": null, "raman_active": true, "kinetic_energy": "O 83%, Ru 17%", "motion": "stretches Ru–O"}, {"frequency_cm-1": 503, "symmetry": "B1g", "relative_intensity": null, "raman_active": false, "kinetic_energy": "O 86%", "motion": "stretches Ru–O"}, {"frequency_cm-1": 559, "symmetry": "E2u", "relative_intensity": null, "raman_active": false, "kinetic_energy": "O 93%", "motion": "stretches Ru–O antisymmetrically"}, {"frequency_cm-1": 571, "symmetry": "B2u", "relative_intensity": null, "raman_active": false, "kinetic_energy": "O 92%", "motion": "stretches Ru–O symmetrically"}, {"frequency_cm-1": 573, "symmetry": "A1g", "relative_intensity": null, "raman_active": true, "kinetic_energy": "O 95%", "motion": "stretches Ru–O symmetrically"}, {"frequency_cm-1": 574, "symmetry": "E1g", "relative_intensity": null, "raman_active": true, "kinetic_energy": "O 94%", "motion": "stretches Ru–O antisymmetrically"}, {"frequency_cm-1": 578, "symmetry": "E1u (⊥ c)", "relative_intensity": 100, "raman_active": false, "kinetic_energy": "O 93%", "motion": "stretches Ru–O antisymmetrically"}, {"frequency_cm-1": 592, "symmetry": "E2g", "relative_intensity": null, "raman_active": true, "kinetic_energy": "O 94%", "motion": "stretches Ru–O antisymmetrically"}, {"frequency_cm-1": 629, "symmetry": "A2u (∥ c)", "relative_intensity": 61, "raman_active": false, "kinetic_energy": "O 98%", "motion": "stretches Ru–O symmetrically"}, {"frequency_cm-1": 736, "symmetry": "B2u", "relative_intensity": null, "raman_active": false, "kinetic_energy": "O 93%", "motion": "stretches Ru–O symmetrically"}, {"frequency_cm-1": 771, "symmetry": "B1g", "relative_intensity": null, "raman_active": false, "kinetic_energy": "O 95%", "motion": "stretches Ru–O symmetrically"}, {"frequency_cm-1": 778, "symmetry": "A1g", "relative_intensity": null, "raman_active": true, "kinetic_energy": "O 95%", "motion": "stretches Ru–O symmetrically"}]}}, "structure": {"cell": {"a": 5.959, "c": 15.134}, "sites": [["Ba", "2b", 0, 0, 0.25], ["Ba", "4f", "1/3", "2/3", 0.1121], ["La", "2a", 0, 0, 0], ["Ru", "4f", "1/3", "2/3", 0.6654], ["O", "6h", 0.5102, 0.0204, 0.25], ["O", "12k", 0.1777, 0.3554, 0.5965]], "relaxed_in": "r²SCAN", "starting_structure": "a calculated one from the Materials Project"}, "ground_state": {"method": "r²SCAN", "program": "dft", "energy_above_hull_meV_per_atom": 0, "magnetic_order": "antiferromagnetic"}, "notes_on_the_results": {"notes": ["HSE06 gave no electronic permittivity. One of its runs stopped before its end. So PBEsol stood in for HSE06, with a U of 3.5 eV on Ru. In our tests PBEsol+U's value was 8 to 34% above HSE06's in seven magnets, and 81% in one with a narrow gap, so it doesn't compare well with another crystal's in HSE06.", "No line or strength counts as a value, since the structure is unstable.", "The Born charges, as means over directions and each element's atoms, are 2.74 for Ba, 6.15 for La, 4.61 for Ru and −2.62 for O. A line's dipole needn't follow from the mean Born charges, since their principal values run from 1.49 to 3.00 for Ba, from 5.25 to 7.94 for La and from −5.36 to −1.48 for O.", "An imaginary frequency means that in r²SCAN the crystal would distort along that vibration. Moving the atoms along the vibration at 45i cm⁻¹ would lower the space group to P6_3/m.", "The remaining notes are on the crystal's structure and ground state.", "Without a U, the gap in r²SCAN of a compound with moments on an open d shell can be several times too narrow.", "The ground state leaves out spin–orbit coupling, which is strong on Ru, and can change or remove the moments, and with them the order and any gap."]}, "run_times": {"this_property": ["r²SCAN finite-difference Γ-point phonons with their ground state (60 atoms, 40 k-points, spin-polarised): 4.7 h on 16 vCPUs (AMD EPYC).", "r²SCAN single point with Berry-phase polarisation, 31 runs (60 atoms, 84 k-points, spin-polarised): 8.2 to 23 min each on 32 vCPUs (AMD EPYC), summing to 8.2 h.", "HSE06 single point (60 atoms, 12 k-points, spin-polarised): 2.3 min on 16 vCPUs (AMD EPYC).", "HSE06 DFPT permittivity and Born charges with their ground state, unfinished (60 atoms, 12 k-points, spin-polarised): 10 h on 32 vCPUs (AMD EPYC).", "PBEsol+U single point, 2 runs (60 atoms, spin-polarised): 21 s (12 k-points) and 35 s (40 k-points) on 16 vCPUs (AMD EPYC).", "PBEsol+U single point with band energies, 2 runs (60 atoms, 40 k-points, spin-polarised): 48 s (bands at 8 k-points) and 1.9 min (bands at 53 k-points) on 16 vCPUs (AMD EPYC).", "PBEsol+U DFPT permittivity and Born charges with their ground state (60 atoms, 30 k-points, 96-point k-mesh for the field's response in a reduced basis, spin-polarised): 41 min on 32 vCPUs (Intel Xeon).", "Together these used 680 vCPU-hours."]}}